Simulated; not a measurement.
{"formula": "C14H13NO4S", "space_group": "P2_1", "property": "refractive index and optical absorption", "method": {"name": "r²SCAN+rVV10 by independent particles, moved to HSE06's gap, without excitons, local fields, phonons or spin–orbit coupling", "program": "dft", "known_error": "In our tests on three crystals of molecules or rare-gas atoms the refractive index was 6 to 9% too high, partly because their relaxed cells are denser than the measured ones."}, "notes": ["Local fields, which are strong in a molecule or a molecular ion, would lower the index most along its bonds, and can halve the birefringence, though they hardly changed a carbonate's.", "The onsets rest on HSE06's gap, which is too narrow in such crystals, and leave out excitons, which lower a real edge and so take back much of that error, or reverse it. In our two tests, that gap lay 0.3 and 0.4 eV above the measured edge of absorption.", "Coordinates of k are in the reciprocal axes of the conventional cell.", "The remaining notes are on the crystal's structure and ground state.", "In a crystal of molecules, the gap in r²SCAN+rVV10 was typically 35 to 45% narrower than by G₀W₀ in our tests."], "values": {"refractive_index_at_long_wavelengths": 1.77, "electronic_permittivity": 3.13, "refractive_index_at_589_nm": 1.81, "refractive_index_at_589_nm_by_polarisation": {"at 8° from a": 1.7, "along b": 1.82, "nearly perpendicular to the ab plane": 1.9}, "birefringence_at_long_wavelengths": 0.173, "birefringence_at_589_nm": 0.2, "abbe_number": 25, "onset_of_direct_absorption_at_1_per_μm_eV": 4.61, "onset_above_band_gap_eV": 0.27, "onset_of_direct_absorption_at_10_per_μm_eV": 5.01, "direct_absorption_at_589_nm_per_μm": 0, "efficiency_of_an_ideal_solar_cell_0.5_μm_thick_by_direct_absorption_percent": 0.0}, "structure": {"cell": {"a": 8.082, "b": 5.144, "c": 15.122, "beta": 100.46}, "sites": [["C", "2a", 0.0809, 0, 0.2679], ["C", "2a", 0.1406, 0.2547, 0.9785], ["C", "2a", 0.1647, 0.3382, 0.4499], ["C", "2a", 0.1644, 0.3372, 0.5417], ["C", "2a", 0.1739, 0.0429, 0.9274], ["C", "2a", 0.2411, 0.1425, 0.3105], ["C", "2a", 0.2282, 0.2868, 0.0659], ["C", "2a", 0.2496, 0.1444, 0.4117], ["C", "2a", 0.2482, 0.1419, 0.5959], ["C", "2a", 0.2922, 0.8583, 0.9643], ["C", "2a", 0.3342, 0.9497, 0.4658], ["C", "2a", 0.3329, 0.9489, 0.5577], ["C", "2a", 0.3506, 0.1046, 0.1006], ["C", "2a", 0.3824, 0.888, 0.0509], ["H", "2a", 0.0471, 0.3971, 0.9501], ["H", "2a", 0.0985, 0.4896, 0.4077], ["H", "2a", 0.0993, 0.4912, 0.5704], ["H", "2a", 0.1076, 0.0232, 0.8587], ["H", "2a", 0.1593, 0.5605, 0.7564], ["H", "2a", 0.2055, 0.4542, 0.1056], ["H", "2a", 0.2322, 0.343, 0.2863], ["H", "2a", 0.2486, 0.1399, 0.6676], ["H", "2a", 0.315, 0.6904, 0.9252], ["H", "2a", 0.403, 0.7993, 0.4376], ["H", "2a", 0.3849, 0.8227, 0.2799], ["H", "2a", 0.3983, 0.7953, 0.599], ["H", "2a", 0.4777, 0.7485, 0.0795], ["O", "2a", 0.0521, 0.6518, 0.7353], ["O", "2a", 0.0789, 0.7751, 0.2435], ["O", "2a", 0.3716, 0.5076, 0.7914], ["O", "2a", 0.4817, 0.4296, 0.2249], ["N", "2a", 0.3881, 0.0203, 0.2851], ["S", "2a", 0.4755, 0.1543, 0.2076]], "relaxed_in": "r²SCAN+rVV10", "starting_structure": "a measured one from the Crystallography Open Database"}, "ground_state": {"method": "r²SCAN+rVV10", "program": "dft", "energy_above_hull_meV_per_atom": 218, "magnetic_order": "none"}, "notes_on_the_results": {"notes": ["Every transition is moved up by 0.70 eV, which makes the least direct gap 4.37 eV, as in HSE06. The band gap in HSE06 is 4.34 eV, and without phonons nothing is absorbed between the two.", "The transition across r²SCAN+rVV10's least direct gap, at a point near k = (0, 0.44, 0.5), is weak: its Kane energy 2|p|²/m is 0.02 eV, as a mean over polarisations. That is summed over the 2 transitions within about 0.03 eV of the lowest. The first transition at that point whose mean Kane energy is 1 eV or more lies 0.69 eV higher.", "Some polarisation reaches 1 per μm at 4.39 eV, and at 4.98 eV all of them do, a spread of 0.59 eV. The first polarisation lies nearly perpendicular to the ab plane and the last at 16° from a, 83° apart. In between, the strongest absorption falls back to 0.88 per μm, at 4.51 eV.", "Up to 11 eV, the mean ε₂, smoothed by 0.1 eV, has peaks of 4.8 at 5.4 eV, 5.6 at 6.1 eV, 1.0 at 7.7 eV and 1.0 at 8.5 eV.", "The remaining notes are on the crystal's structure and ground state.", "Its volume ends 7% smaller than in the measured structure from which it began. The calculation leaves out thermal and zero-point expansion."]}, "run_times": {"this_property": ["HSE06 single point with band energies (66 atoms, 8 k-points, bands at 6 k-points): 85 s on 16 vCPUs (Intel Xeon).", "r²SCAN+rVV10 single point with independent-particle optics (66 atoms, 36 k-points, 18-point k-mesh for the optics, 258 bands, k·p interpolation between the k-points): 99 s on 16 vCPUs (Intel Xeon).", "r²SCAN+rVV10 single point with independent-particle optics (66 atoms, 36 k-points, 1 k-point for the optics, 98 empty bands): 97 s on 16 vCPUs (Intel Xeon).", "Together these used 75 vCPU-minutes."]}}